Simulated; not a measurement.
{"formula": "MgCd3Se4", "space_group": "P-43m", "property": "surface energy and band edges", "of": {"face": "(1 0 0)", "termination": "half a plane of Cd, with 2 Se at 1.55 Å beneath it as cut"}, "method": {"name": "r²SCAN+rVV10 on a slab, with HSE06 for the band edges that are marked so", "program": "dft", "known_error": "In our tests on ten faces, ionisation energies were on average 0.4 eV off in HSE06 and 0.8 in r²SCAN, and up to 1.1 and 1.7 too low (MgO), and seven faces' affinities 0.3 and 0.4 eV off on average, and up to 0.9 and 1.2; the surface energy is untested."}, "notes": ["The cut leaves half of one plane on each side, and a face that ends in a whole plane can have very different values.", "The cut breaks 10.9 Cd–Se (2.64 Å) bonds per nm², for the two new faces together.", "The slab is bare and stoichiometric. A learned potential (PET-OMat) chose its cut and starting positions, from which r²SCAN+rVV10 relaxed it, with its middle held. A reconstruction may have been missed.", "The remaining notes are on the crystal's structure and ground state.", "The gap in r²SCAN+rVV10 is typically 20 to 30% too narrow, by our tests."], "caution": "Some of these results are doubtful; see the notes after them.", "values": {"surface_energy_J_per_m2": 0.6, "ionisation_energy_eV": 5.92, "electron_affinity_eV": 4.36, "ionisation_energy_hse06_eV": 6.18, "electron_affinity_hse06_eV": 4.15, "gap_at_face_eV": 1.55, "tensile_surface_stress_averaged_over_directions_N_per_m": 0.0, "outer_atoms_move_out_from_slab_middle_A": {"Cd": -1.34}}, "structure": {"cell": {"a": 6.057}, "sites": [["Mg", "1a", 0, 0, 0], ["Cd", "3c", 0, 0.5, 0.5], ["Se", "4e", 0.2446, 0.2446, 0.2446]], "relaxed_in": "r²SCAN+rVV10", "starting_structure": "a calculated one from the Open Quantum Materials Database", "slab": {"atoms": 32, "thickness_A": 24.2, "surface_cell": {"a": 6.06, "b": 6.06, "gamma": 90.0}}}, "ground_state": {"method": "r²SCAN+rVV10", "program": "dft", "energy_above_hull_meV_per_atom": 8, "magnetic_order": "none"}, "notes_on_the_results": {"notes": ["Relaxing moves Cd atoms by up to 1.3 Å, so the values are of a face that has rearranged, and may no longer end as it was cut."]}, "run_times": {"this_property": ["The learned potential PET-OMat, first guess at the structure, which DFT may not use (8 atoms): 8 s on 4 vCPUs (Intel Xeon).", "The learned potential PET-OMat, screening and relaxations of candidate slabs, 3 runs (at most 128 atoms): from 57 s (1 face) to 2.1 min (9 faces) on 16 vCPUs (AMD EPYC), summing to 4.7 min.", "r²SCAN+rVV10 single point, 10 runs: from 4 s (8 atoms, 4×4×4 k-mesh) to 3.0 min (40 atoms, 12 k-points, cell with vacuum) on 4 vCPUs, summing to 8.7 min.", "r²SCAN+rVV10 single point, 4 runs (cell with vacuum): from 24 s (40 atoms, 12 k-points) to 56 s (48 atoms, 8 k-points) on 16 vCPUs (AMD EPYC), summing to 2.4 min.", "r²SCAN+rVV10 relaxation in a fixed cell, 3 runs (cell with vacuum): from 17 s (32 atoms, 9 k-points, 2 steps) to 66 s (48 atoms, 6 k-points, 5 steps) on 16 vCPUs (AMD EPYC), summing to 1.9 min.", "r²SCAN+rVV10 relaxation in a fixed cell, 2 runs (6 k-points, cell with vacuum): 2.0 min (40 atoms, 4 steps) and 3.1 min (32 atoms, 6 steps) on 4 vCPUs (Intel Xeon 6975P-C).", "r²SCAN+rVV10 relaxation in a fixed cell (24 atoms, 9 k-points, cell with vacuum, 4 steps): 4 s on one H100 GPU.", "r²SCAN+rVV10 single point with band energies, 3 runs (cell with vacuum): from 31 s (32 atoms, 16 k-points, bands at 11 k-points) to 2.2 min (48 atoms, 8 k-points, bands at 17 k-points) on 16 vCPUs (AMD EPYC), summing to 4.0 min.", "r²SCAN+rVV10 single point with band energies, 2 runs (8 atoms, bands at 1 k-point): 9 s (32 k-points) and 11 s (54 k-points) on 4 vCPUs.", "HSE06 single point (8 atoms, 54 k-points): 13 s on 16 vCPUs (AMD EPYC).", "HSE06 single point, 3 runs (cell with vacuum): from 6.4 min (24 atoms, 4 k-points) to 7.8 min (32 atoms, 2 k-points) on 16 vCPUs (AMD EPYC), summing to 21 min.", "Together these used 10 vCPU-hours and 4 s of an H100.", "These runs were for 3 cuts of its faces together."]}}